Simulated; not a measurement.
{"formula": "SnO1.881S0.119", "space_group": "P4_2/mnm", "property": "random alloy", "of": {"alloy": "Sn(O1-xSx)2", "x": 0.06}, "method": {"name": "r²SCAN on a special quasirandom cell of 126 atoms, at 0 K and without the entropy of mixing; the gap is HSE06's without spin–orbit coupling, self-consistent on one k-point, plus what a dense mesh adds in the end members, and with degenerate band edges averaged", "program": "The DFT code, and icet 4.0 for the arrangement", "known_error": "In our tests on 31 oxides and halides of Zn, Cd, Ga, In, Ge, Sn or Sb, HSE06's gap was nearly always narrower than the measured one, by 0.55 eV on average."}, "notes": ["In our tests two codes' mixing energies differed by up to 1.3 meV per atom, which here would be 0.03 eV in the interaction parameter.", "The cell holds only 5 S atoms, so it is a rough stand-in for a random alloy.", "The distances are means over each shared site's 3 nearest atoms."], "structure": {"cell": {"a": 4.841, "c": 3.228}, "sites": [["Sn", "2a", 0, 0, 0], [{"O": 0.94, "S": 0.06}, "4f", 0.3061, 0.3061, 0]], "relaxed_in": "r²SCAN", "starting_structure": "one between the relaxed SnO2 and SnS2, both begun in the structure of SnO2, which is a measured one from the Crystallography Open Database"}, "values": {"band_gap_eV": 1.7, "band_gap_with_spin_orbit_eV": 1.7, "gap_type": null, "bowing_at_this_x_eV": null, "end_members_gaps_in_this_structure_eV": {"SnO2": 2.84}, "mixing_energy_meV_per_atom": 68.3, "interaction_parameter_eV_per_shared_site": 1.829, "formation_energy_eV_per_atom": -1.708, "density_g_per_cm3": 6.7, "volume_Å3_per_atom": 12.61, "volume_above_vegards_law_percent": -0.2, "mean_nearest_neighbour_distances_Å": {"Sn–O": 2.08, "Sn–S": 2.37}}, "ground_state": {"method": "r²SCAN", "program": "dft", "energy_above_hull_meV_per_atom": 79}, "notes_on_the_results": {"notes": ["The valence top has only 7% of its weight at Γ. So the gap is neither direct nor indirect, and may be that of an impurity level within SnO2's gap.", "The bowing has no value, since SnS2 has no gap in this structure.", "By a learned potential, SnS2 would distort in this structure and gain 17 meV per atom. Its energy and volume leave that out, while the alloy's cell was free to distort, so the mixing energy may be too low, and the departure from Vegard's law may be the distortion's.", "Among measured and predicted phases the hull is of SnO2 (P4_2/mnm) and SnS2 (P-3m1), and lies 11 meV per atom below the end members in this structure, from which the mixing energy is taken.", "The structure is the supercell's average, in SnO2's symmetry, and the atoms lie up to 0.68 Å from its sites. A learned potential took the relaxation's first steps, and DFT finished it.", "The formation energy is relative to grey Sn, O₂ molecules and orthorhombic S₈."]}, "run_times": {"this_property": ["r²SCAN single point, 4 runs (6 atoms): from 4 s (72 k-points) to 11 s (168 k-points) on 4 vCPUs, summing to 29 s.", "r²SCAN relaxation (6 atoms, 175 k-points, 5 steps): 5 s on 4 vCPUs (Intel Xeon).", "r²SCAN single point with band energies, 2 runs (6 atoms, 175 k-points): 4 s (bands at 3 k-points) and 9 s (bands at 93 k-points) on 4 vCPUs (Intel Xeon).", "r²SCAN+SOC single point with band energies (6 atoms, 72 k-points, bands at 9 k-points): 6 s on 4 vCPUs (Intel Xeon).", "The learned potential PET-MAD, first guess at the structure, which DFT may not use (6 atoms): 14 s on 4 vCPUs (AMD EPYC).", "r²SCAN single point, 5 runs (6 atoms): from 3 s (80 k-points, light settings) to 6 s (168 k-points) on 4 vCPUs (Intel Xeon), summing to 24 s.", "r²SCAN relaxation (6 atoms, 128 k-points, 5 steps): 7 s on 4 vCPUs (Intel Xeon).", "r²SCAN relaxation (126 atoms, 2×2×2 k-mesh, 5 steps): 1.9 min on 16 vCPUs (Intel Xeon).", "r²SCAN single point with band energies, 4 runs (6 atoms): from 3 s (21 k-points, bands at 3 k-points) to 6 s (144 k-points, bands at 24 k-points) on 4 vCPUs (Intel Xeon), summing to 21 s.", "r²SCAN single point with band energies, 2 runs: 6 s (6 atoms, 144 k-points, bands at 487 k-points) and 70 s (126 atoms, 1 k-point, bands at 9 k-points) on 16 vCPUs.", "The learned potential PET-MAD, relaxations of the shaken end members, with the choice of their supercell (126 atoms): 95 s on 4 vCPUs (Intel Xeon).", "HSE06 single point with band energies, 3 runs (6 atoms, bands at 3 k-points): from 6 s (21 k-points) to 10 s (175 k-points) on 16 vCPUs (Intel Xeon), summing to 24 s.", "icet and the learned potential PET-MAD, search for a special quasirandom structure, and its relaxation to start DFT from (126 atoms): 80 s on 4 vCPUs (Intel Xeon).", "r²SCAN+SOC single point with band energies (6 atoms, 21 k-points, bands at 3 k-points): 5 s on 4 vCPUs (Intel Xeon).", "r²SCAN+SOC single point with band energies (126 atoms, 1 k-point, bands at 1 k-point): 68 s on 16 vCPUs (Intel Xeon).", "HSE06 single point with unfolded bands (126 atoms, 1 k-point, bands at 3 k-points): 35 min on 16 vCPUs (Intel Xeon).", "Together these used 11 vCPU-hours.", "Of these, the runs added for a random alloy's supercell (methods run: r²SCAN, a learned potential, HSE06, r²SCAN+SOC) used 11 vCPU-hours.", "A calculation may also rest on runs that weren't added for it.", "Its runs, timed or not, include those on its pure end members."]}}